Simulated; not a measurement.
{"formula": "CuP2", "space_group": "P2_1/c", "property": "relaxed structure and ground state", "method": {"name": "r²SCAN+D3", "program": "dft", "in_general": "The crystal is relaxed with density functional theory in a plane-wave PAW code, using r²SCAN+D3, with spin. That is r²SCAN, a meta-GGA functional, with the D3(BJ) correction for dispersion forces. DFT starts from a learned potential's guess (PET-MAD or PET-OMat) where that lies near the starting structure, and from the starting structure too where the guess goes far. A few collinear magnetic orders are tried wherever a moment survives, and the relaxation keeps the starting symmetry unless such an order lowers it. All this is at 0 K, for perfectly ordered crystals, without zero-point energy, spin–orbit coupling or a Hubbard U. D3 adds an attraction between pairs of atoms, whose strength goes by their elements and their numbers of neighbours. It is used with Becke–Johnson damping and without its three-body term. D4 has one, but its pair terms differ too, since they depend on charges and have other fitted numbers. In the binding between layers, chains or molecules, that difference outweighed the triples in about half of 38 crystals that we compared. For some elements the pairs' strength can change abruptly with the number of neighbours, which put steps of up to 75 meV per atom in the energies of their measured crystals as we scaled the cells. Such steps turned up with Cr, Mn, Fe, Co, Ni, Ge, Mo, Tc, Ru, Pd, In, Sn, W, Re, Tl and Pb, though seldom with some of them."}, "values": {"volume_Å3_per_atom": 15.64, "density_g_per_cm3": 4.44, "formation_energy_eV_per_atom": -0.171, "band_gap_eV": 0.98, "least_direct_gap_eV": 1.01, "magnetic_order": "none"}, "structure": {"cell": {"a": 5.738, "b": 4.758, "c": 7.453, "beta": 112.69}, "sites": [["Cu", "4e", 0.1446, 0.0385, 0.4184], ["P", "4e", 0.2442, 0.7209, 0.6983], ["P", "4e", 0.4065, 0.1173, 0.08]], "relaxed_in": "r²SCAN+D3", "starting_structure": "a measured one from the Crystallography Open Database", "before_relaxation": {"space_group": "P2_1/c", "cell": {"a": 5.802, "b": 4.807, "c": 7.525, "beta": 112.68}, "sites": [["Cu", "4e", 0.1435, 0.0395, 0.4158], ["P", "4e", 0.2493, 0.7212, 0.6989], ["P", "4e", 0.4066, 0.1147, 0.0805]]}}, "measured": ["Measured at an unlisted temperature: a = 5.802 Å, b = 4.807 Å, c = 7.525 Å and β = 112.68° (Acta Chemica Scandinavica 19, 229, 1965; COD 1541349). The relaxed volume is 3.0% smaller. In the measured cell, the relaxed fractional coordinates put every atom within 0.03 Å of its measured place."], "notes_on_the_results": {"notes": ["Relaxed CuP₂: space group P2_1/c, 12 atoms in the primitive cell, 15.64 Å³ per atom, 4.44 g/cm³", "Neighbours: Cu has 4 P at 2.23 to 2.46 Å and 1 Cu at 2.43 Å [CuP₄, with angles of 96 to 119°; 1 more P at 3.26 Å]. P1 has 2 P at 2.19 and 2.21 Å and 3 Cu (1 at 2.29, 1 at 2.36 and 1 at 2.46 Å). P2 has 3 P (2 at 2.19 and 1 at 2.21 Å) and 1 Cu at 2.23 Å.", "Formation energy: −0.171 eV per atom, from fcc Cu (space group Fm-3m) and black P (space group Cmce; measured enthalpies start from red P or else from white P, which lies higher).", "Magnetism: no moments survive from a start with parallel spins.", "Band gap (r²SCAN+D3): 0.98 eV, indirect, from a point near k = (0.03, 0.34, −0.01) to a point near k = (0.05, 0, −0.17). The least direct gap is 1.01 eV, at a point near k = (0, 0, 0.19). Here k is in the reciprocal axes of the conventional cell."]}, "run_times": {"this_calculation": ["r²SCAN+D3 single point, 2 runs (12 atoms): 8 s (48 k-points, spin-polarised) and 18 s (216 k-points) on 4 vCPUs (AMD EPYC).", "r²SCAN+D3 relaxation (12 atoms, 48 k-points, 6 steps): 12 s on 4 vCPUs (AMD EPYC).", "r²SCAN+D3 single point with band energies (12 atoms, 48 k-points, bands at 122 k-points): 9 s on 16 vCPUs (AMD EPYC).", "r²SCAN+D3 single point with band energies, 4 runs (12 atoms, 48 k-points): from 7 s (bands at 22 k-points) to 11 s (bands at 66 k-points) on 4 vCPUs (AMD EPYC), summing to 36 s.", "s-dftd3, D3 dispersion energies at several volumes (12 atoms): 1 s on 4 vCPUs (AMD EPYC).", "Together these used 7.4 vCPU-minutes."]}}